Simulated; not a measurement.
{"property": "XPS core-level shifts at a defect", "host": "crystalline InGaZnO₄, with Ga and Zn ordered in rows", "formula": "InGaZnO4", "space_group": "P2/m", "defect": "Hf on a site of In next to a vacancy of Ga", "symbol": "Hf_In–v_Ga(-2)", "charge": -2, "series": ["Core-level shifts of Hf in crystalline InGaZnO₄, with Ga and Zn ordered in rows", "Core-level shifts of the host's atoms around a guest on a site of In next to a vacancy of Ga in crystalline InGaZnO₄, with Ga and Zn ordered in rows"], "method": "Every value is calculated by DFT, and not measured, in the plane-wave PAW program VASP 6.6.1. The cell has 168 sites, on a lattice from r²SCAN in our DFT code, with one mean-value k-point, a cutoff of 410 eV, a finer grid for the density than usual and the PAW files Ga_d_GW, Hf_sv_GW, In_d, O and Zn. The start is the lowest state of this charge in an earlier search of many sites, shapes and spins, in r²SCAN and HSE06. Its relaxation is in the meta-GGA r²SCAN, as a closed shell. That state's bonds, charges and core levels are used to choose at most three atoms, within 5.5 Å of the defect. On that structure, r²SCAN, the screened hybrid HSE06 and the GGA PBEsol give each one's binding energy as the difference of two total energies (ΔSCF), without and with a whole core hole. Its electron leaves the cell, the valence electrons relax, and the atoms and the other core electrons are held. The hole has no spin, and there is no spin–orbit coupling. Such an energy holds a constant of the PAW file, so only its shift is given, from a reference in the same supercell. Our own code aligns each cell with the perfect one by its far atoms' core levels, and takes out the potential of a charged defect's images, as Kumagai and Oba's point charges (Phys. Rev. B 89, 195205) in the crystal's calculated static permittivity. Bader charges are from critic2, with the smooth valence density summed in the whole density's basins, so they can differ from all-electron ones. The warm-ups start from neutral atoms' density, which in a charged cell draws a harmless warning from VASP's mixer (BRMIX).", "definitions": "A positive shift is to a higher binding energy. It's that between two peaks of one sample, with one Fermi level, in the limit of few defects. A defect that moves the Fermi level also moves all the peaks together, which isn't counted. A charged defect's own potential is counted, with no screening by free carriers or by a nearby defect of the other sign. The initial-state part is from the Kohn–Sham core level in the ground state, and the screening part is the rest, which is negative where the electrons screen the hole better than at the reference. The final state is the one that an SCF with a closed shell reached, and there are no satellites, widths or intensities. Few atoms lie beside a dilute defect, so a shift doesn't show that its peak could be seen. A small v is a vacancy.", "lab_check": "This method missed its lab check, whose mark was a mean miss of 25%. On 36 shifts of a host's atom with one or two known bonds changed, r²SCAN's mean miss was 0.63 eV, or 56% of the measured shifts' mean size (59% in HSE06 and 52% in PBEsol). Of the 34 that were measured at 0.3 eV or more, it gave 33 the right sign and 1 almost no shift, but it gave the smaller shift of Si–H in silicon the wrong sign. All are lines of O, C, Si, Ge or As, so no metal's line was checked, and none was measured at a lone defect in a bulk crystal. They are of the same bond at a surface, at an interface or in a film, where its strain, screening and charge differ. Our shift was too large in 13 of the 14 where our defect was charged (mostly O–H), and too small in 15 of the 22 where it was neutral. On 6 shifts between two forms of a guest, mostly in heavily doped or implanted samples, r²SCAN's mean miss was 2.55 eV (89%), with every sign right. Most of that miss is from two shifts in SiO₂ between forms of opposite charge, which it made about 2.5 times too large.", "known_error": "In our tests in r²SCAN, a cell about twice as large moved 35 shifts at 16 charged defects by a mean 0.02 eV (1.5% of their mean size) and at most 0.08, and 12 shifts at 6 neutral ones by a mean 0.04 eV (6%) and at most 0.15, at a deep defect in silicon. A cutoff of 600 eV with harder PAW files for the light elements moved 20 shifts by a mean 0.01 eV (0.7%). Like atoms' core levels in the perfect cells differ by up to 0.04 eV, and mostly by under 0.01, so a shift of under 0.1 eV means little. Searching 61 defects again, with three times the random moves, found a lower state at 7 of their 183 stable charges (4%).", "notes": ["In our tests on a few gas molecules, this PAW file for Hf, with its frozen core, made Hf 4f shifts from the HfO₂ molecule's line about 0.3 eV (19%) larger than all-electron ΔSCF's in PySCF."], "lines": [{"line": "Hf 4f", "atom": "Hf1", "which": "the defect's own Hf", "neighbours_in_r²SCAN": "7 O at 1.97 to 2.41 Å", "Bader_charge_in_r²SCAN_e": 2.62, "against": "the line of Hf_Ga(+1) in the same crystal", "shift_eV": {"r²SCAN": -0.79, "HSE06": -0.83, "PBEsol": -0.78}, "agreement_between_methods": "The three methods agree on the sign. They span 0.05 eV, or 6% of their mean size.", "parts_in_r²SCAN_eV": {"initial_state": -0.7, "screening": -0.09}, "alignment_and_images_included_in_r²SCAN_eV": -0.98, "reference_sites_in_r²SCAN": [{"neighbours": "5 O at 1.95 to 2.18 Å", "Bader_charge_e": 2.54}]}, {"line": "O 1s", "atom": "O2", "which": "the O whose bonds the defect changes most, or one of several such, which is on or near a site of its own, 2.0 Å from the nearest part of the defect", "neighbours_in_r²SCAN": "1 Hf at 1.97 Å and 2 In at 2.12 to 2.15 Å", "Bader_charge_in_r²SCAN_e": -1.24, "against": "the line of O on the same kind of site in the perfect crystal", "shift_eV": {"r²SCAN": -1.25, "HSE06": -1.27, "PBEsol": -1.2}, "shift_from_the_mean_line_of_all_its_sites_eV": {"r²SCAN": -1.36, "HSE06": -1.37, "PBEsol": -1.33}, "agreement_between_methods": "The three methods agree on the sign. They span 0.07 eV, or 6% of their mean size.", "parts_in_r²SCAN_eV": {"initial_state": -1.38, "screening": 0.13}, "alignment_and_images_included_in_r²SCAN_eV": -0.64, "reference_sites_in_r²SCAN": [{"share": 0.25, "neighbours": "2 Ga at 1.88 to 2.15 Å and 2 Zn at 1.97 to 1.98 Å", "Bader_charge_e": -1.3, "shift_from_the_mean_eV": 0.07}, {"share": 0.25, "neighbours": "2 Ga at 1.89 to 1.90 Å and 2 Zn at 1.99 to 2.34 Å", "Bader_charge_e": -1.3, "shift_from_the_mean_eV": 0.27}, {"share": 0.25, "neighbours": "1 Zn at 1.98 Å and 3 In at 2.15 to 2.17 Å", "Bader_charge_e": -1.28, "shift_from_the_mean_eV": -0.24}, {"is_this_atom's": true, "share": 0.25, "neighbours": "1 Ga at 1.94 Å and 3 In at 2.21 to 2.23 Å", "Bader_charge_e": -1.3, "shift_from_the_mean_eV": -0.1}]}, {"line": "O 1s", "atom": "O7", "which": "of the O at and around the defect, the one with the largest initial-state shift, which is on or near a site of its own, 2.2 Å from the nearest part of the defect", "neighbours_in_r²SCAN": "1 Ga at 1.80 Å and 2 Zn at 1.88 to 2.01 Å", "Bader_charge_in_r²SCAN_e": -1.26, "against": "the line of O on the same kind of site in the perfect crystal", "shift_eV": {"r²SCAN": -1.83, "HSE06": -1.91, "PBEsol": -1.74}, "shift_from_the_mean_line_of_all_its_sites_eV": {"r²SCAN": -1.57, "HSE06": -1.64, "PBEsol": -1.48}, "agreement_between_methods": "The three methods agree on the sign. They span 0.17 eV, or 9% of their mean size.", "parts_in_r²SCAN_eV": {"initial_state": -1.87, "screening": 0.04}, "alignment_and_images_included_in_r²SCAN_eV": -0.61, "reference_sites_in_r²SCAN": [{"share": 0.25, "neighbours": "2 Ga at 1.88 to 2.15 Å and 2 Zn at 1.97 to 1.98 Å", "Bader_charge_e": -1.3, "shift_from_the_mean_eV": 0.07}, {"is_this_atom's": true, "share": 0.25, "neighbours": "2 Ga at 1.89 to 1.90 Å and 2 Zn at 1.99 to 2.34 Å", "Bader_charge_e": -1.3, "shift_from_the_mean_eV": 0.27}, {"share": 0.25, "neighbours": "1 Zn at 1.98 Å and 3 In at 2.15 to 2.17 Å", "Bader_charge_e": -1.28, "shift_from_the_mean_eV": -0.24}, {"share": 0.25, "neighbours": "1 Ga at 1.94 Å and 3 In at 2.21 to 2.23 Å", "Bader_charge_e": -1.3, "shift_from_the_mean_eV": -0.1}]}], "structure_in_r²SCAN": {"shape": "One Hf lies 0.53 Å from a 6-fold site of In, with 7 O at 1.97 to 2.41 Å. A 5-fold site of Ga is empty, 3.17 Å from the Hf. The site of In that holds Hf is of kind 2 of 2, which has 6 O at 2.15 to 2.21 Å in the perfect crystal.", "largest_force_eV_per_Å": 0.02, "triplet_above_the_closed_shell_at_this_structure_and_k_point_eV": 2.43, "nearest_and_most_shifted_atoms": {"columns": "atom, x, y and z (Å from the defect's middle), Bader charge (e), and initial-state shift (eV; Ga 2p, Hf 4f, O 1s and Zn 2p) from its own site in the perfect crystal, or for one of the defect's own atoms from its reference", "rows": ["Hf1 -0.815 0.485 1.269 +2.62 -0.70", "O2 0.811 -0.518 0.800 -1.24 -1.38", "O3 -2.548 -0.567 0.793 -1.31 -0.62", "O4 2.606 0.553 -1.721 -1.26 -1.84", "O5 -0.805 2.532 0.718 -1.32 -0.60", "O6 -1.029 0.648 -0.913 -1.29 -1.40", "O7 0.849 -2.650 -1.630 -1.26 -1.87", "O8 0.662 1.385 2.699 -1.32 -0.74", "O9 -2.370 1.348 2.791 -1.33 -0.57", "O10 -0.876 -1.338 2.843 -1.33 -0.76", "O11 0.846 -0.452 -3.858 -1.29 -1.24", "Ga12 2.450 0.451 -3.599 +1.93 -1.16", "Zn13 0.814 -2.394 -3.620 +1.35 -1.11", "Zn14 -0.837 0.420 -3.797 +1.31 -0.36", "Ga15 -0.854 2.432 -1.278 +1.92 -0.73", "Zn16 -2.518 -0.524 -1.256 +1.33 -0.66", "O17 2.569 -3.382 -3.544 -1.31 -1.05"]}, "references": {"Hf_Ga(+1)": "One Hf lies on a 5-fold site of Ga, with 5 O at 1.95 to 2.18 Å."}, "primitive_cell_Å": ["6.6346 0.0248 0.0275", "-1.6479 2.8543 0.0000", "1.6985 0.9806 8.6074"], "supercell_matrix": [[-2, -3, 1], [0, 3, -1], [-1, -3, -1]], "nearest_image_Å": 13.2}, "run_times": ["r²SCAN relaxation in VASP, with core levels and a triplet's single point, 2 runs (167 to 168 atoms): 1,854 to 7,531 s each on 16 vCPUs (AMD EPYC).", "r²SCAN relaxation of the perfect cell in VASP, with core levels (168 atoms): 1,183 s on 16 vCPUs (AMD EPYC).", "r²SCAN single point in VASP, and its Bader charges in critic2, 3 runs (167 to 168 atoms): 544 to 818 s each on 16 vCPUs (AMD EPYC, Intel Xeon).", "r²SCAN single points without a core hole and with each, in VASP, from a semilocal warm-up, 3 runs (167 to 168 atoms): 1,651 to 2,564 s each on 16 vCPUs (AMD EPYC).", "HSE06 single point without a core hole, in VASP, from a semilocal warm-up, 3 runs (167 to 168 atoms): 2,836 to 3,777 s each on 16 vCPUs (AMD EPYC, Intel Xeon).", "HSE06 single point with a core hole, in VASP, from a semilocal warm-up, 8 runs (167 to 168 atoms): 2,747 to 3,963 s each on 16 vCPUs (AMD EPYC, Intel Xeon).", "PBEsol single points without a core hole and with each, in VASP, from a semilocal warm-up, 3 runs (167 to 168 atoms): 913 to 3,202 s each on 16 vCPUs (AMD EPYC, Intel Xeon).", "PBEsol single point without a core hole, in VASP, from a semilocal warm-up (168 atoms): 293 s on 16 vCPUs (AMD EPYC)."]}